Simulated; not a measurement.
{"fragment": "Ru(CO)", "formula": "RuCO", "covered_by": "CO*, 8 in the cell, or 7.9 a nm²", "face": "Ru(0001)", "about": "Part of a network of reactions for the thermal atomic layer deposition of Ru on itself. The slab was cut from the crystal at rev-vdW-DF2's lattice (a = 2.711, c = 4.276 Å), and is 6.4 Å thick, with its lowest 50% of atoms held. In rev-vdW-DF2's tests of this slab with Cl, CO and an adatom, a finer k-mesh than the energies' moved an energy of adsorption by up to 0.01 eV (0.5%), a wider cell (where the site was the same) by 0.01 eV (0.6%), and more held layers by 0.07 eV (3.3%), where the percentages are of those energies' mean size.", "method": "Plane-wave PAW DFT in our DFT code. rev-vdW-DF2 made the structures and vibrations, from starts that learned potentials proposed, and r²SCAN+rVV10, optB88-vdW and RPBE are single points on those structures. optB88-vdW is close kin to rev-vdW-DF2, so their agreement shows little. RPBE has no dispersion, so it binds large fragments too weakly, to the slab and to each other. A star marks what is adsorbed. Energies are electronic, with no zero-point energy unless they say so. PET-MAD ran with D3 dispersion. The slab is Ru64, with its lowest 32 atoms held, in a cell of 1.02 nm² by 22.5 Å, with a dipole correction. Its k-mesh is 2×2 shifted for structures and 3×3 shifted for energies, which are extrapolated from a Gaussian smearing of 0.2 eV. Each energy had a search for lower electronic states. rev-vdW-DF2's also tested for a magnet, and the other methods have spin only where it found one. In a bond or a structure the slab's atoms are marked (s) and the layer's (l), and z is from the slab's highest atom under the layer alone. Atoms count as bonded within 1.22 times the sum of their covalent radii plus 0.1 Å, and hollows of different stacking aren't told apart. Wavenumbers are with the slab held still, so by the reduced mass the stretch of a bond to one of its atoms is too low, by up to about half where that atom is much the lighter. The layer is held still too, so the stretch of a heavy atom's bond to one of its light atoms can be several times too low. The layer's copies are spectators, and whatever the equation names is added to them. Every structure has that same count, which stay whole on the slab but are arranged anew, and its energy is taken against the layer alone, as its own search arranged it, which needn't be the lowest way. What is added can squeeze the spectators into the rest of a small cell, which can cost more than on a wide face at this coverage. Only a metal atom that is added, bare or in a complex, may bond to spectators, and not if one of its ligands is their like. Any other bond to one counts as another species, and so as another step. Whether such a layer would form, or last at a process's temperature, isn't tested here.", "the_layer_alone_in_rev-vdW-DF2": {"copies_by_their_bonds": {"C to 1 Ru": 8}}, "known_errors": ["Against 9 binding energies of H, O and small molecules on Ru, Rh and Ir, derived from measurements, the mean absolute error was 0.33 eV (29% of the mean size) in rev-vdW-DF2, 0.49 (43%) in r²SCAN+rVV10, 0.33 (29%) in optB88-vdW and 0.29 (25%) in RPBE. In rev-vdW-DF2, all of them were too strong. RPBE's error is mostly that of NH₃ and two alkanes, which it binds too weakly or not at all. In rev-vdW-DF2, 7 differences between them of over 0.2 eV (0.61 on average) were 25% off, and 100% had the right sign. So rev-vdW-DF2 missed our pass mark (0.2 eV and 25%, with differences under 50% off and 85% right in sign). Trends between faces are barely tested. No measured case had a halogen, a precursor or a large ligand, or was on Mo or a compound.", "In all 26 whole reactions that were checked against tabulated enthalpies (of metal halides, carbonyls and RuO₄), all four methods put the way from the gaseous precursor to the film too far uphill, by a mean 1.6 to 1.9 eV a molecule (47% to 57% of the mean size). Their spread doesn't show this error, and how it's shared among the steps is unknown.", "That check is of clean faces. Among spectators only two values were checked, water's binding among O on Ru and CO's barrier to burning among O on Rh (with 0.44 of a layer, against the measured 0.5), and the mean absolute error was 0.18 eV (20% of the mean size) in rev-vdW-DF2, 0.33 (37%) in r²SCAN+rVV10, 0.18 (21%) in optB88-vdW and 0.27 (30%) in RPBE. These are too few for a pass.", "A lower arrangement may exist. A fragment that is no step's reactant has seldom had such a start.", "Of 161 random states and tops on covered faces, a search twice as long from another seed found one lower by over 0.1 eV for 29 (18%), by 1.12 eV at most, and only a higher one for 25. It found one for 1 of the 2 that had none.", "In 14 random cases with no spin in the narrower cells, VASP's r²SCAN+rVV10 gave the saddles' heights over their two ends within 0.008 eV of this program's on average (1.0% of their mean size), and 0.04 eV at worst."], "search": "The learned potential PET-MAD relaxed 56 starts, and then 32 changes to the lowest. Some were set aside, as it bonded to a spectator (28 starts). Another learned potential relaxed the lowest again. DFT relaxed 5 of the proposed structures.", "reaction": "Ru(solid) + CH4(g) + H2O(g) → Ru(CO)* + 3 H2(g)", "its_energy_eV": {"covered": {"rev-vdW-DF2": 2.94, "r²SCAN+rVV10": 3.23, "optB88-vdW": 2.98, "RPBE": 4.18, "range": "1.24 eV, 37% of their mean size (0.29 eV without RPBE)", "signs": "agree"}, "clean": {"rev-vdW-DF2": 2.26, "r²SCAN+rVV10": 2.43, "optB88-vdW": 2.13, "RPBE": 2.52}}, "rise_from_the_clean_face_eV": {"rev-vdW-DF2": 0.68, "r²SCAN+rVV10": 0.79, "optB88-vdW": 0.85, "RPBE": 1.66, "range": "0.98 eV, 98% of their mean size (0.17 eV without RPBE)", "signs": "agree"}, "in_rev-vdW-DF2": {"bonded": "Ru to 3 Ru; C to 1 Ru", "bonded_on_the_clean_face": "Ru to 3 Ru; C to 1 Ru", "bonds_to_the_slab_Å": {"Ru1–Ru(s)": [2.35, 2.38, 2.62], "C2–Ru(s)": [2.01]}, "own_bonds_Å": {"Ru1–C2": 2.02, "C2–O3": 1.18}, "bader_charge_e": -0.09, "bader_charges_e": {"Ru1": 0.22, "C2": 0.73, "O3": -1.03}, "work_function_eV": {"the_layer_alone": 6.34, "with_it": 6.36}, "wavenumbers_cm-1": "103 118 120 193 206 323 399 454 1800", "to_the_nearest_spectators_Å": ["O3–O(l) 2.94", "O3–O(l) 2.94", "C2–C(l) 3.10"], "structure_Å": "Ru1 0.00 0.00 1.74; C2 0.00 1.99 2.03; O3 0.00 2.50 3.09; Ru(s) -1.47 -0.44 -0.09; Ru(s) 1.43 -0.45 -0.07; Ru(s) -0.02 1.97 0.01; O(l) 2.72 3.53 2.65; O(l) -2.72 3.52 2.65; C(l) -0.02 5.03 1.40"}, "doubts": ["Some of these results are doubtful; see the notes after them."], "notes_on_the_results": {"doubts": ["In rev-vdW-DF2 3 of 5 starts of Ru(CO)* didn't stay as they were. The lowest of those bonded to a spectator, or changed or pushed off one, 0.25 eV below the given state, which may be short-lived."]}, "run_times": ["a search for a fragment's layers with the learned potential PET-MAD (104 atoms): 2,716 s on 16 vCPUs (AMD EPYC).", "anneals by molecular dynamics, and relaxations with a learned potential, and not DFT (80 atoms): 136 s on one shared H100.", "relaxations with a learned potential, and not DFT, 2 runs (80 to 83 atoms): 2 s each on one shared H100.", "rev-vdW-DF2 relaxation of a slab in our DFT code, 9 runs (80 to 83 atoms): 74 to 392 s each on 16 vCPUs (AMD EPYC, Intel Xeon).", "rev-vdW-DF2 single point on a slab in our DFT code, with a search for lower electronic states, 3 runs (80 to 83 atoms): 24 to 278 s each on 16 vCPUs (AMD EPYC).", "a search for a fragment's poses with the learned potential PET-MAD (67 atoms): 202 s on 16 vCPUs (AMD EPYC).", "a search for a fragment's poses among spectators with the learned potential PET-MAD (83 atoms): 353 s on 16 vCPUs (AMD EPYC).", "r²SCAN+rVV10 single point on a slab in our DFT code, with a search for lower electronic states, 2 runs (80 to 83 atoms): 116 to 137 s each on 16 vCPUs (AMD EPYC).", "optB88-vdW single point on a slab in our DFT code, with a search for lower electronic states, 2 runs (80 to 83 atoms): 41 to 78 s each on 16 vCPUs (AMD EPYC).", "RPBE single point on a slab in our DFT code, with a search for lower electronic states, 2 runs (80 to 83 atoms): 36 to 55 s each on 16 vCPUs (AMD EPYC, Intel Xeon).", "rev-vdW-DF2 force constants of an adsorbate by finite differences in our DFT code (83 atoms): 315 s on 16 vCPUs (AMD EPYC)."]}